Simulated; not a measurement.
{"formula": "KMgP3O9", "space_group": "P-6c2", "property": "refractive index and optical absorption", "method": {"name": "r²SCAN by independent particles, moved to HSE06's gap, without excitons, local fields, phonons or spin–orbit coupling", "program": "dft", "known_error": "In our tests on 54 crystals with direct gaps over 1.2 eV, it missed the refractive index measured below the gap by 3% on average, while Abbe numbers were about a quarter too high, and absorption near the edge was often only half the measured."}, "notes": ["The onsets share the error of HSE06's gap. In our tests on 19 crystals other than halides to which it gave over 6 eV, HSE06 missed the measured gap, mostly an edge of absorption, by 0.65 eV on average, and was usually too narrow.", "The remaining notes are on the crystal's structure and ground state.", "A real form can lie above another if it is made at high pressure or temperature. DFT can also misrank two forms, as r²SCAN puts rutile above anatase, and hcp Co above bcc.", "The gap in r²SCAN is typically 20 to 30% too narrow, by our tests."], "structure": {"cell": {"a": 6.623, "c": 9.822}, "sites": [["K", "2a", 0, 0, 0], ["Mg", "2c", "1/3", "2/3", 0], ["P", "6k", 0.4416, 0.049, 0.25], ["O", "6k", 0.4275, 0.2839, 0.25], ["O", "12l", 0.0741, 0.4115, 0.12]], "relaxed_in": "r²SCAN", "starting_structure": "a measured one from the Crystallography Open Database"}, "values": {"refractive_index_at_long_wavelengths": 1.54, "electronic_permittivity": 2.37, "refractive_index_at_589_nm": 1.55, "refractive_index_at_589_nm_by_polarisation": {"across c": 1.54, "along c": 1.57}, "birefringence_at_long_wavelengths": 0.024, "birefringence_at_589_nm": 0.025, "abbe_number": 87, "onset_of_direct_absorption_at_1_per_μm_eV": 8.49, "onset_above_band_gap_eV": 1.48, "onset_of_direct_absorption_at_10_per_μm_eV": 9.22, "direct_absorption_at_589_nm_per_μm": 0, "efficiency_of_an_ideal_solar_cell_0.5_μm_thick_by_direct_absorption_percent": 0.0}, "ground_state": {"method": "r²SCAN", "program": "dft", "energy_above_hull_meV_per_atom": 6, "magnetic_order": "none"}, "notes_on_the_results": {"notes": ["Every transition is moved up by 1.20 eV, which makes the least direct gap 7.24 eV, as in HSE06. The band gap in HSE06 is 7.01 eV, and without phonons nothing is absorbed between the two.", "The transition across r²SCAN's least direct gap, at Γ, is weak: its Kane energy 2|p|²/m is 0.32 eV, as a mean over polarisations (0.00 across c and 0.96 along c). The first transition at that point whose mean Kane energy is 1 eV or more lies 1.32 eV higher.", "Direct absorption that is under 1 per μm, but can still matter in a thick piece, begins at the least direct gap of 7.24 eV.", "Some polarisation reaches 1 per μm at 7.39 eV, and at 8.54 eV all of them do, a spread of 1.16 eV. By axis, it is first reached at 8.54 eV across c and 7.39 eV along c.", "Up to 14 eV, the mean ε₂, smoothed, has peaks of 2.9 at 10.9 eV, 3.0 at 11.7 eV and 2.6 at 12.9 eV.", "The remaining notes are on the crystal's structure and ground state.", "The crystal lies 6 meV per atom above another structure of this formula, one from our own calculations in space group R3."]}, "run_times": {"this_property": ["HSE06 single point with band energies (28 atoms, 18 k-points, bands at 2 k-points): 30 s on 16 vCPUs (AMD EPYC).", "r²SCAN single point with independent-particle optics, 2 runs (28 atoms, 75 k-points): 37 s (1 k-point for the optics, 57 empty bands) and 8.5 min (87 empty bands) on 4 vCPUs (AMD EPYC).", "Together these used 44 vCPU-minutes."]}}